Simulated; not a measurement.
{"stack_from_the_bottom_up": "Ru(0001) | 2 atomic planes of Mo(110) | Ru(0001)", "subject": "The electrical resistance and the adhesion of a thin crystalline layer between two conductors, as at the floor of a via in a chip's wiring.", "series": ["Conductors on both sides of 2 atomic planes of Mo(110) (what changes is the conductor, and with it the match of the lattices)", "Films of Mo(110) between two crystals of Ru(0001) (what changes is the film's thickness)"], "method": {"structure": "Plane-wave PAW r²SCAN in our DFT code, at 0 K, with a smooth cutoff centred on 450 eV and no spin–orbit coupling. The slab has 178 atoms and 96 Å², with vacuum beyond it and a dipole correction. Its crystals share one plane lattice, at which each bulk was relaxed along the normal. Each lead's outer planes keep that bulk's spacing, and the upper ones move as one block. The rest was relaxed with 10 k-points in the plane and 0.2 eV of Gaussian smearing, without spin.", "search": "The learned potentials PET-MAD-XS and PET-MAD proposed forms, in 360 relaxations and short anneals. Those varied each crystal's translation and twin, and the number of each lead's atoms at its face (by whole formula units), which come from or go to its bulk. 2 of 2 independent searches ended within 0.01 J/m² of PET-MAD's lowest. r²SCAN relaxed 4 forms, and the lowest that kept both leads' crystals whole is given. The faces, their terminations and orientation, and the repeat were chosen, and not searched. The interfaces were kept sharp, so mixing and reaction weren't tried.", "resistance": "Landauer transmission at zero bias between two semi-infinite perfect crystals, from plane-wave PAW DFT in our DFT code, in r²SCAN, PBEsol and LAK (the meta-GGA of Lebeda, Aschebrock and Kümmel), all on one structure. The junction's potential comes from a slab of 343 atoms, with about 15 Å or more of each crystal, k-points that span 38 Å or more, a Gaussian smearing of 0.1 eV and no search for lower electronic states. Each crystal's potential comes from a bulk run of its own. The plane waves fade out smoothly around 450 eV in r²SCAN, 360 eV in PBEsol and 570 eV in LAK. The conductance per area, G, is averaged over the electrons' energies at 300 K, with the atoms at rest, and is summed over 50 inequivalent k-points in r²SCAN, on a fixed mesh of 12×8. With G₁ and G₂ the perfect crystals' ballistic conductances, the specific resistance is 1/G − (1/G₁ + 1/G₂)/2, a formula that takes the arriving electrons' directions to be randomised. 1 fΩ m² is 10⁻¹⁵ Ω m².", "adhesion": "The work of adhesion parts two materials. A bare lead is left with a perfect, pure face, for which any atoms come from or go to its bulk, and a film stays on its other side. The stack has the same layers from both ends, so only its upper side was parted. Each half keeps the stack's plane lattice, and was shaken and relaxed by r²SCAN, with no search for reconstructions. The energies are single points with 18 k-points and 0.15 eV of smearing, extrapolated to none, each with a search for lower electronic states, which tries other magnetic orders in r²SCAN only. PBEsol and RPBE use r²SCAN's structures, scaled evenly to their own mean volume of the two leads."}, "checks_and_errors": {"resistance": "This method missed its lab check. On sharp joins of 27 pairs of elemental metals, the main method differed from the resistances measured in cold, mostly sputtered multilayers by a factor of 1.8 on average, with 16 too high, and several off by over threefold. A magnet counted by a quarter of the sum of its two spins' resistances. Without the 4 pairs that mix most in those samples the mean factor was 1.6. Where two pairs' measurements differ by over 75%, it ordered them rightly 83% of the time. Through a layer of h-BN it was many orders of magnitude under the one measurement, whose transferred sheet may not have been in clean contact. We found no usable measurement for a conducting liner, a residue or a compound's join. As a second code, SIESTA with TBtrans repeated 88 of our smaller junctions in PBEsol, on the same structures and by the same formula. Of those, 53 had a liner or residue, and 81 were drawn at random. It gave no result on 2 more. It hadn't finished 2 more. Our DFT code's whole resistance differed from SIESTA's by a median 1.9%, and by at most 17%.", "adhesion": "Works of adhesion missed our lab check, on 12 similar pairs, nearly all with Cu. Clean cells at 0 K differed from the measurements, most of which were made hot, by 99% of their size on average (10 too high).", "our_tests_of_these_stacks": "In 12 stacks, longer leads with refined k-points moved the resistance by under 4%, but by 9% through graphene. In eight, denser k-points moved the work by under 1%. Relaxing 4 Å more of each lead moved the work by up to 3%, and the resistance by up to 4% in six joins and by 5, 9 and 21% through three crystalline films. In 11 such stacks drawn at random, a search of twice the effort from another seed found a form over 0.01 J/m² lower once, by 0.08 J/m². The match matters more: Mo(001) | TiN(001) | Mo(001) had about three times the resistance and twice the adhesion with Mo[100] along TiN[110], atom for atom, as with their cube axes aligned, at 8:9 cells.", "limits": "The film has no vacancies or grain boundaries, and its atoms are at rest, so it lacks a real film's own resistivity, and its resistance needn't rise with its thickness. A real liner is often amorphous, off its formula or oxidised. A small repeat has no widely spaced misfit dislocations, and fixes the crystals' orientation and strain."}, "layers_in_r²SCAN": {"lower Ru": {"crystal": "hcp", "surface_cells": 15, "principal_strains_in_the_plane_percent": [0.9, 0.2], "strain_along_the_normal_percent": -0.3}, "Mo": {"crystal": "bcc", "surface_cells": 14, "principal_strains_in_the_plane_percent": [-0.4, -1.8], "height_from_its_lowest_atom_to_its_highest_A": 2.4, "mean_and_largest_distance_of_an_atom_from_its_crystal's_site_A": [0.13, 0.2], "least_angle_between_its_closest_rows_and_those_of_the_crystal_below_deg": 11}, "upper Ru": {"crystal": "hcp", "surface_cells": 15, "principal_strains_in_the_plane_percent": [0.9, 0.2], "strain_along_the_normal_percent": -0.3, "least_angle_between_its_closest_rows_and_those_of_the_crystal_below_deg": 11}, "atoms_added_to_the_lower_and_the_upper_lead's_perfect_face": [0, 0]}, "resistance": {"by_method": {"r²SCAN": {"specific_resistance_fOhm_m2": 0.997, "conductance_per_fOhm_m2": 0.6268, "perfect_crystal's_ballistic_conductance_per_fOhm_m2": 1.67, "percent_of_channels_reflected": 62.5, "change_in_the_resistance_on_every_other_k_point_percent": -1.9}, "PBEsol": {"specific_resistance_fOhm_m2": 0.96, "conductance_per_fOhm_m2": 0.6395, "perfect_crystal's_ballistic_conductance_per_fOhm_m2": 1.66, "percent_of_channels_reflected": 61.4, "change_in_the_resistance_on_every_other_k_point_percent": -2.2}, "LAK": {"specific_resistance_fOhm_m2": 1.05, "conductance_per_fOhm_m2": 0.6087, "perfect_crystal's_ballistic_conductance_per_fOhm_m2": 1.68, "percent_of_channels_reflected": 63.8, "change_in_the_resistance_on_every_other_k_point_percent": -1.8}}, "range_across_methods_as_percent_of_their_mean": 8.8, "what_it_adds_to_a_via_of_10_by_10_nm_in_r²SCAN_ohm": 9.97}, "adhesion": {"Mo | upper Ru": {"work_of_adhesion_J_m2": {"r²SCAN": 4.95, "PBEsol": 5.22, "RPBE": 4.21}, "work_functions_of_the_parted_faces_in_r²SCAN_eV": {"lower half": 4.56, "upper half": 4.93}}}, "with_copper_for_comparison": {"Cu(111) | 2 atomic planes of Mo(110) | Cu(111)": {"specific_resistance_fOhm_m2": {"r²SCAN": 0.507, "PBEsol": 0.509, "LAK": 0.518}, "work_of_adhesion_J_m2": {"r²SCAN": 3.48, "PBEsol": 3.72, "RPBE": 2.69}}}, "bonds_and_charges_in_r²SCAN": {"lower Ru | Mo": {"spacing_of_the_two_first_layers_A": 2.28, "their_ranges_of_heights_A": [0.12, 0.12], "pairs_of_the_two_materials": {"Ru-Mo": {"shortest_A": 2.45, "within_3.48_A": {"per_nm2": 50.0, "mean_A": 2.89}}}, "atoms_at_the_interface": {"lower Ru": {"Ru": {"atoms": 15, "mean_bader_charge_e": -0.2}}, "Mo": {"Mo": {"atoms": 14, "mean_bader_charge_e": 0.21}}}}, "Mo | upper Ru": {"spacing_of_the_two_first_layers_A": 2.28, "their_ranges_of_heights_A": [0.12, 0.12], "pairs_of_the_two_materials": {"Mo-Ru": {"shortest_A": 2.45, "within_3.48_A": {"per_nm2": 51.0, "mean_A": 2.9}}}, "atoms_at_the_interface": {"Mo": {"Mo": {"atoms": 14, "mean_bader_charge_e": 0.21}}, "upper Ru": {"Ru": {"atoms": 15, "mean_bader_charge_e": -0.2}}}}, "the leads' deeper relaxed planes": {"lower Ru": {"Ru": {"atoms": 30, "mean_bader_charge_e": 0.0}}, "upper Ru": {"Ru": {"atoms": 30, "mean_bader_charge_e": 0.0}}}, "net_bader_charge_e_per_nm2": {"lower Ru": -3.1, "Mo": 6.2, "upper Ru": -3.1}}, "structure": {"about": "The relaxed slab. Its first 30 atoms and its next 30 are perfect crystal, which the lower and the upper lead continue.", "cell_A": [[8.1371, 0.0, 0.0], [1.4067, 11.8082, 0.0], [0.0, 0.0, 37.0]], "atoms_A": [["Ru", -0.001, 0.001, 8.624], ["Ru", 6.79, 2.363, 8.624], ["Ru", 5.444, 4.724, 8.624], ["Ru", 4.098, 7.086, 8.624], ["Ru", 2.752, 9.448, 8.624], ["Ru", 2.712, 0.001, 8.624], ["Ru", 1.366, 2.363, 8.624], ["Ru", 8.157, 4.724, 8.624], ["Ru", 6.81, 7.086, 8.624], ["Ru", 5.464, 9.448, 8.624], ["Ru", 5.424, 0.001, 8.624], ["Ru", 4.078, 2.363, 8.624], ["Ru", 2.732, 4.724, 8.624], ["Ru", 1.386, 7.086, 8.624], ["Ru", 8.177, 9.448, 8.624], ["Ru", 2.76, 11.02, 6.5], ["Ru", 8.145, 1.573, 6.5], ["Ru", 6.799, 3.935, 6.5], ["Ru", 5.452, 6.297, 6.5], ["Ru", 4.106, 8.658, 6.5], ["Ru", 5.473, 11.02, 6.5], ["Ru", 2.72, 1.573, 6.5], ["Ru", 1.374, 3.935, 6.5], ["Ru", 8.165, 6.297, 6.5], ["Ru", 6.819, 8.658, 6.5], ["Ru", 8.185, 11.02, 6.5], ["Ru", 5.432, 1.573, 6.5], ["Ru", 4.086, 3.935, 6.5], ["Ru", 2.74, 6.297, 6.5], ["Ru", 1.394, 8.658, 6.5], ["Ru", 6.744, 8.135, 28.178], ["Ru", 5.398, 10.497, 28.178], ["Ru", 2.645, 1.05, 28.178], ["Ru", 1.299, 3.412, 28.178], ["Ru", 8.09, 5.773, 28.178], ["Ru", 1.319, 8.135, 28.178], ["Ru", 8.11, 10.497, 28.178], ["Ru", 5.357, 1.05, 28.178], ["Ru", 4.011, 3.412, 28.178], ["Ru", 2.665, 5.773, 28.178], ["Ru", 4.031, 8.135, 28.178], ["Ru", 2.685, 10.497, 28.178], ["Ru", 8.069, 1.05, 28.178], ["Ru", 6.723, 3.412, 28.178], ["Ru", 5.377, 5.773, 28.178], ["Ru", 5.389, 8.924, 30.302], ["Ru", 4.043, 11.286, 30.302], ["Ru", 1.29, 1.839, 30.302], ["Ru", 8.081, 4.201, 30.302], ["Ru", 6.735, 6.562, 30.302], ["Ru", 8.102, 8.924, 30.302], ["Ru", 6.756, 11.286, 30.302], ["Ru", 4.003, 1.839, 30.302], ["Ru", 2.657, 4.201, 30.302], ["Ru", 1.311, 6.562, 30.302], ["Ru", 2.677, 8.924, 30.302], ["Ru", 9.468, 11.286, 30.302], ["Ru", 6.715, 1.839, 30.302], ["Ru", 5.369, 4.201, 30.302], ["Ru", 4.023, 6.562, 30.302], ["Ru", 2.868, 10.98, 14.995], ["Ru", 8.18, 1.568, 15.067], ["Ru", 6.682, 3.897, 15.011], ["Ru", 5.405, 6.386, 14.951], ["Ru", 4.165, 8.684, 14.968], ["Ru", 5.504, 10.956, 15.022], ["Ru", 2.765, 1.585, 14.985], ["Ru", 1.342, 3.936, 15.025], ["Ru", 8.057, 6.225, 14.952], ["Ru", 6.908, 8.687, 14.978], ["Ru", 8.288, 11.004, 15.074], ["Ru", 5.399, 1.505, 15.023], ["Ru", 4.05, 3.994, 14.962], ["Ru", 2.659, 6.272, 14.965], ["Ru", 1.501, 8.581, 14.965], ["Ru", 0.026, 0.017, 12.892], ["Ru", 6.789, 2.341, 12.906], ["Ru", 5.418, 4.747, 12.86], ["Ru", 4.074, 7.078, 12.824], ["Ru", 2.773, 9.447, 12.857], ["Ru", 2.734, 0.011, 12.87], ["Ru", 1.354, 2.369, 12.873], ["Ru", 8.124, 4.698, 12.867], ["Ru", 6.797, 7.095, 12.844], ["Ru", 5.501, 9.442, 12.854], ["Ru", 5.457, -0.012, 12.891], ["Ru", 4.077, 2.381, 12.875], ["Ru", 2.698, 4.716, 12.831], ["Ru", 1.35, 7.066, 12.853], ["Ru", 8.226, 9.47, 12.876], ["Ru", 2.769, 11.026, 10.75], ["Ru", 8.146, 1.574, 10.753], ["Ru", 6.786, 3.925, 10.753], ["Ru", 5.445, 6.301, 10.734], ["Ru", 4.116, 8.664, 10.75], ["Ru", 5.486, 11.025, 10.763], ["Ru", 2.723, 1.576, 10.747], ["Ru", 1.359, 3.929, 10.743], ["Ru", 8.15, 6.286, 10.732], ["Ru", 6.835, 8.672, 10.745], ["Ru", 8.202, 11.031, 10.756], ["Ru", 5.437, 1.569, 10.76], ["Ru", 4.082, 3.937, 10.738], ["Ru", 2.726, 6.294, 10.74], ["Ru", 1.399, 8.66, 10.737], ["Mo", 4.62, 3.119, 17.269], ["Mo", 5.545, 5.589, 17.28], ["Mo", 6.15, 8.179, 17.275], ["Mo", 7.035, 10.759, 17.287], ["Mo", 6.68, 1.498, 17.263], ["Mo", 7.76, 4.037, 17.248], ["Mo", 8.632, 6.617, 17.304], ["Mo", 9.183, 9.165, 17.325], ["Mo", 1.935, 11.643, 17.284], ["Mo", 1.577, 2.315, 17.257], ["Mo", 2.582, 4.832, 17.239], ["Mo", 3.333, 7.434, 17.201], ["Mo", 4.086, 9.989, 17.302], ["Mo", 3.624, 0.662, 17.278], ["Mo", 3.1, 2.749, 19.526], ["Mo", 4.046, 5.229, 19.503], ["Mo", 4.799, 7.784, 19.603], ["Mo", 5.549, 10.386, 19.566], ["Mo", 5.147, 1.095, 19.547], ["Mo", 6.195, 3.576, 19.521], ["Mo", 7.086, 6.054, 19.479], ["Mo", 7.637, 8.602, 19.5], ["Mo", 8.509, 11.182, 19.556], ["Mo", 8.181, 1.913, 19.541], ["Mo", 1.096, 4.459, 19.517], ["Mo", 1.983, 7.039, 19.529], ["Mo", 2.587, 9.63, 19.524], ["Mo", 2.104, 0.292, 19.535], ["Ru", 6.627, 6.636, 21.838], ["Ru", 7.979, 4.213, 21.73], ["Ru", 1.324, 1.905, 21.781], ["Ru", 4.08, 11.224, 21.842], ["Ru", 5.47, 8.945, 21.839], ["Ru", 3.964, 6.534, 21.836], ["Ru", 5.261, 4.238, 21.809], ["Ru", 6.68, 1.842, 21.736], ["Ru", 1.448, 11.32, 21.793], ["Ru", 2.724, 8.831, 21.853], ["Ru", 1.221, 6.532, 21.825], ["Ru", 2.625, 4.261, 21.782], ["Ru", 3.958, 1.824, 21.819], ["Ru", 6.788, 11.281, 21.778], ["Ru", 8.209, 8.992, 21.852], ["Ru", 8.041, 5.749, 23.927], ["Ru", 1.266, 3.422, 23.912], ["Ru", 2.645, 1.029, 23.929], ["Ru", 5.431, 10.502, 23.972], ["Ru", 6.778, 8.152, 23.95], ["Ru", 5.356, 5.771, 23.946], ["Ru", 6.697, 3.393, 23.911], ["Ru", 8.071, 1.069, 23.897], ["Ru", 2.711, 10.472, 23.943], ["Ru", 4.055, 8.141, 23.979], ["Ru", 2.628, 5.777, 23.949], ["Ru", 3.989, 3.399, 23.933], ["Ru", 5.368, 1.041, 23.93], ["Ru", 8.143, 10.52, 23.936], ["Ru", 1.332, 8.123, 23.959], ["Ru", 6.73, 6.559, 26.065], ["Ru", 8.065, 4.189, 26.047], ["Ru", 1.285, 1.843, 26.042], ["Ru", 4.047, 11.283, 26.064], ["Ru", 5.403, 8.925, 26.063], ["Ru", 4.013, 6.556, 26.052], ["Ru", 5.361, 4.194, 26.053], ["Ru", 6.713, 1.837, 26.05], ["Ru", 1.344, 11.295, 26.05], ["Ru", 2.685, 8.919, 26.069], ["Ru", 1.294, 6.548, 26.058], ["Ru", 2.643, 4.195, 26.04], ["Ru", 4.0, 1.836, 26.056], ["Ru", 6.77, 11.291, 26.059], ["Ru", 8.116, 8.934, 26.071]]}, "run_times": ["r²SCAN relaxation of a bulk crystal, in our DFT code, 2 runs (1 to 2 atoms): 4 to 7 s each on 8 vCPUs (AMD EPYC).", "r²SCAN relaxation of the bulk crystals on their common plane lattice, in our DFT code (2 atoms): 101 s on 16 vCPUs (Intel Xeon).", "search for the stack's forms with the learned potentials PET-MAD-XS and PET-MAD, 2 runs (178 atoms): 540 to 565 s each on 16 vCPUs (Intel Xeon).", "r²SCAN relaxation of the stack, in our DFT code, 4 runs (177 to 178 atoms): 42 to 76 s each on one H100.", "r²SCAN single point of a strained bulk crystal, in our DFT code (2 atoms): 32 s on 16 vCPUs (AMD EPYC).", "r²SCAN single point, in our DFT code, 2 runs (103 to 178 atoms): 1,031 to 2,177 s each on 32 vCPUs (AMD EPYC, Intel Xeon).", "r²SCAN relaxation of one of the parted halves, in our DFT code, 2 runs (75 to 103 atoms): 264 to 310 s each on 16 vCPUs (AMD EPYC, Intel Xeon).", "r²SCAN single point, in our DFT code, in which at least one calculation stopped for want of memory: 919 s on 16 vCPUs (Intel Xeon).", "PBEsol relaxation of a bulk crystal, in our DFT code (2 atoms): 10 s on 8 vCPUs (AMD EPYC).", "PBEsol single point, in our DFT code, in which at least one calculation stopped for want of memory: 208 s on 16 vCPUs (AMD EPYC).", "PBEsol single point, in our DFT code, 2 runs (103 to 178 atoms): 548 to 911 s each on 32 vCPUs (AMD EPYC, Intel Xeon).", "RPBE relaxation of a bulk crystal, in our DFT code (2 atoms): 7 s on 8 vCPUs (AMD EPYC).", "RPBE single point, in our DFT code, in which at least one calculation stopped for want of memory: 275 s on 16 vCPUs (Intel Xeon).", "RPBE single point, in our DFT code, 2 runs (103 to 178 atoms): 503 to 1,668 s each on 32 vCPUs (Intel Xeon).", "r²SCAN single point, in our DFT code (75 atoms): 2,319 s on 16 vCPUs (Intel Xeon).", "PBEsol single point, in our DFT code (75 atoms): 387 s on 16 vCPUs (AMD EPYC).", "RPBE single point, in our DFT code (75 atoms): 444 s on 16 vCPUs (Intel Xeon).", "r²SCAN transmission in our DFT code (343 atoms): 246 s on one H100.", "PBEsol transmission in our DFT code (343 atoms): 186 s on one H100.", "LAK transmission in our DFT code (343 atoms): 317 s on one H100."]}